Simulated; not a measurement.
{"formula": "Hf2ON2", "space_group": "C2/c", "property": "effective masses", "method": {"name": "r²SCAN without spin–orbit coupling or phonons, as the bare bands' conductivity masses, averaged over each edge's carriers at 300 K", "program": "The DFT code and BoltzTraP2 26.3.1", "known_error": "In our tests against HSE06 with spin–orbit coupling, r²SCAN's mean masses were 8% off for the electrons of 12 semiconductors and 13% off for the holes of nine, which were mostly too light."}, "notes": ["A carrier's mass is the harmonic mean over directions.", "The distance to the next band is the least at one k-point, among the states within 0.1 eV of the edge.", "Coordinates of k are in the reciprocal axes of the conventional cell.", "The remaining notes are on the crystal's structure and ground state.", "The gap in r²SCAN is typically 20 to 30% too narrow, by our tests."], "values": {"electron_mass_mₑ": 1.9, "electron_masses_by_direction_mₑ": {"along b": 1.6, "at 23° from [101]": 1.8, "along [10−1]": 2.4}, "electron_density_of_states_mass_mₑ": 3.4, "effective_density_of_conduction_states_at_300_K_per_cm3": 1.6e+20, "conduction_bottom_at": "near k = (0, 0.65, 0)", "distance_to_the_next_conduction_band_eV": 0.02, "hole_mass_mₑ": 1.9, "hole_masses_by_direction_mₑ": {"along [10−1]": 1.3, "along b": 2.0, "at 24° from [101]": 3.0}, "hole_density_of_states_mass_mₑ": 2.8, "effective_density_of_valence_states_at_300_K_per_cm3": 1.2e+20, "valence_top_at": "near k = (0, 0.39, 0)", "distance_to_the_next_valence_band_eV": 0.0}, "structure": {"cell": {"a": 9.471, "b": 5.442, "c": 14.57, "beta": 90.12}, "sites": [["Hf", "8f", 0.0016, 0.0052, 0.1427], ["Hf", "8f", 0.1761, 0.4987, 0.4759], ["Hf", "8f", 0.1772, 0.4952, 0.6902], ["O", "4e", 0, 0.6942, 0.25], ["O", "8f", 0.0109, 0.3484, 0.0821], ["N", "8f", 0.1478, 0.1492, 0.2485], ["N", "8f", 0.1613, 0.2031, 0.5821], ["N", "8f", 0.1867, 0.151, 0.9151]], "relaxed_in": "r²SCAN", "starting_structure": "a calculated one from the Materials Project"}, "ground_state": {"method": "r²SCAN", "program": "dft", "energy_above_hull_meV_per_atom": 76, "magnetic_order": "none"}, "notes_on_the_results": {"notes": ["The remaining notes are on the crystal's structure and ground state.", "The crystal lies 76 meV per atom above another structure of this formula, one from the Materials Project in space group P1."]}, "run_times": {"this_property": ["r²SCAN single point with band energies, 6 runs (30 atoms, 30 k-points): from 27 s (bands at 43 k-points) to 2.7 min (bands at 320 k-points) on 16 vCPUs (Intel Xeon), summing to 11 min.", "r²SCAN single point with band energies (30 atoms, 30 k-points, bands at 2 k-points): 44 s on 4 vCPUs (Intel Xeon).", "BoltzTraP2, band interpolation and Boltzmann transport (30 atoms, 11 bands, 737 irreducible k-points): 27 s on 4 vCPUs (AMD EPYC).", "Together these used 2.9 vCPU-hours."]}}